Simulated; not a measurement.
{"series": "A free film of polar orthorhombic (Pca2₁) ZrO2 with (011) faces, 8 layers of cations thick, at its crystal's own lattice, with n × (O added as a peroxide) on each face of the cell", "what_changes": "the number n", "about": "These values are gathered from the members' own records, and the series may have further members that aren't given here. A pair of members is compared in the methods that have both. The methods disagree on it if two put it in opposite orders, each by more than any stated margin, and it's otherwise too close to tell if one is within that margin. Signs are counted likewise. A percentage is null where the mean size is within the margin. Agreement between methods doesn't show that they're right.", "quantities": [{"quantity": "the film's energy over the compound's usual crystal, against free O2 at 0 K, in meV per cation", "methods_and_checks": ["Single points, in VASP unless another code is named, on r²SCAN+rVV10 structures that the learned potential PET-MAD searched, at 0 K with static nuclei. One-shot HSE06 is HSE06's energy and levels on r²SCAN+rVV10's orbitals, without self-consistency. It hasn't been checked against measurements. A search with twice the effort, from another seed, found a lower form, by over 0.02 J/m², in 3 of 34 films with an ending or moved ions that keep their phase. The largest gain was 0.09 J/m², or 8% of their mean surface energy. The records give the forms so found, but a film with no such start may have missed as much."], "members": [{"member": "n = 1", "note": "It has left its phase, as it was cut. The bare film that its change counts from is only metastable, 0.37 J/m² over one that has left the phase, in r²SCAN+rVV10.", "r²SCAN+rVV10": 507.4, "r²SCAN": 457.0, "PBEsol": 407.3, "LDA": 430.0, "one-shot HSE06": 443.5, "HSE06": 441.2}, {"member": "n = 3", "note": "Its faces have over 11 μC/cm² of uncancelled charge. The bare film that its change counts from is only metastable, 0.37 J/m² over one that has left the phase, in r²SCAN+rVV10.", "r²SCAN+rVV10": 737.5, "r²SCAN": 717.8, "PBEsol": 627.5, "LDA": 571.8, "one-shot HSE06": 740.1}], "agreement": {"margin": 3.0, "all methods": {"on_each_member's_sign": {"agree": 2, "disagree": 0}, "on_each_pair's_order": {"agree": 1, "disagree": 0}}, "r²SCAN against r²SCAN+rVV10": {"on_each_member's_sign": {"agree": 2, "disagree": 0}, "on_each_pair's_order": {"agree": 1, "disagree": 0}, "mean_difference": -35.1, "mean_absolute_difference_as_percent_of_the_mean_size": 5.6, "mean_absolute_difference_in_changes_between_members_as_percent_of_their_mean_size": 13.3}, "PBEsol against r²SCAN+rVV10": {"on_each_member's_sign": {"agree": 2, "disagree": 0}, "on_each_pair's_order": {"agree": 1, "disagree": 0}, "mean_difference": -105.0, "mean_absolute_difference_as_percent_of_the_mean_size": 16.9, "mean_absolute_difference_in_changes_between_members_as_percent_of_their_mean_size": 4.3}, "LDA against r²SCAN+rVV10": {"on_each_member's_sign": {"agree": 2, "disagree": 0}, "on_each_pair's_order": {"agree": 1, "disagree": 0}, "mean_difference": -122.0, "mean_absolute_difference_as_percent_of_the_mean_size": 19.5, "mean_absolute_difference_in_changes_between_members_as_percent_of_their_mean_size": 38.4}, "one-shot HSE06 against r²SCAN+rVV10": {"on_each_member's_sign": {"agree": 2, "disagree": 0}, "on_each_pair's_order": {"agree": 1, "disagree": 0}, "mean_difference": -30.6, "mean_absolute_difference_as_percent_of_the_mean_size": 5.3, "mean_absolute_difference_in_changes_between_members_as_percent_of_their_mean_size": 28.9}}}, {"quantity": "the film's gap, in eV", "methods_and_checks": ["Single points, in VASP unless another code is named, on r²SCAN+rVV10 structures that the learned potential PET-MAD searched, at 0 K with static nuclei. One-shot HSE06 is HSE06's energy and levels on r²SCAN+rVV10's orbitals, without self-consistency. The crystals' ionisation energies in HSE06, one-shot or self-consistent, against 9 from photoemission on oxides and GaN: 7% off on average (our mark is 10%), and 3 are too large in size; the changes between them are 71% off (mark 50%), and 24 of 27 go the right way. This missed our marks. A search with twice the effort, from another seed, found a lower form, by over 0.02 J/m², in 3 of 34 films with an ending or moved ions that keep their phase. The largest gain was 0.09 J/m², or 8% of their mean surface energy. The records give the forms so found, but a film with no such start may have missed as much. One-shot gaps are wider than self-consistent ones by 10% in TiO2, 32% in CeO2, and within 5% of them in our other compounds that had both."], "members": [{"member": "n = 1", "note": "It has left its phase, as it was cut. The bare film that its change counts from is only metastable, 0.37 J/m² over one that has left the phase, in r²SCAN+rVV10.", "r²SCAN+rVV10": 3.97, "one-shot HSE06": 5.35, "HSE06": 5.25}, {"member": "n = 3", "note": "Its faces have over 11 μC/cm² of uncancelled charge. The bare film that its change counts from is only metastable, 0.37 J/m² over one that has left the phase, in r²SCAN+rVV10.", "r²SCAN+rVV10": 2.81, "one-shot HSE06": 4.21}], "agreement": {"margin": 0.05, "all methods": {"on_each_member's_sign": {"agree": 2, "disagree": 0}, "on_each_pair's_order": {"agree": 1, "disagree": 0}}, "one-shot HSE06 against r²SCAN+rVV10": {"on_each_member's_sign": {"agree": 2, "disagree": 0}, "on_each_pair's_order": {"agree": 1, "disagree": 0}, "mean_difference": 1.39, "mean_absolute_difference_as_percent_of_the_mean_size": 41.0, "mean_absolute_difference_in_changes_between_members_as_percent_of_their_mean_size": 1.7}}}, {"quantity": "the energy of the change from the bare film, against free O2 at 0 K, in eV for each (O added as a peroxide)", "methods_and_checks": ["Single points, in VASP unless another code is named, on r²SCAN+rVV10 structures that the learned potential PET-MAD searched, at 0 K with static nuclei. One-shot HSE06 is HSE06's energy and levels on r²SCAN+rVV10's orbitals, without self-consistency. It hasn't been checked against measurements. A search with twice the effort, from another seed, found a lower form, by over 0.02 J/m², in 3 of 34 films with an ending or moved ions that keep their phase. The largest gain was 0.09 J/m², or 8% of their mean surface energy. The records give the forms so found, but a film with no such start may have missed as much."], "members": [{"member": "n = 1", "note": "It has left its phase, as it was cut. The bare film that its change counts from is only metastable, 0.37 J/m² over one that has left the phase, in r²SCAN+rVV10.", "r²SCAN+rVV10": -0.793, "r²SCAN": -0.734, "PBEsol": -0.875, "LDA": -1.136, "one-shot HSE06": -0.652, "HSE06": -0.668}, {"member": "n = 3", "note": "Its faces have over 11 μC/cm² of uncancelled charge. The bare film that its change counts from is only metastable, 0.37 J/m² over one that has left the phase, in r²SCAN+rVV10.", "r²SCAN+rVV10": 0.349, "r²SCAN": 0.45, "PBEsol": 0.296, "LDA": -0.001, "one-shot HSE06": 0.574}], "agreement": {"margin": 0.03, "all methods": {"on_each_member's_sign": {"agree": 1, "disagree": 0, "too_close_to_tell": 1}, "on_each_pair's_order": {"agree": 1, "disagree": 0}}, "r²SCAN against r²SCAN+rVV10": {"on_each_member's_sign": {"agree": 2, "disagree": 0}, "on_each_pair's_order": {"agree": 1, "disagree": 0}, "mean_difference": 0.08, "mean_absolute_difference_as_percent_of_the_mean_size": 14.0, "mean_absolute_difference_in_changes_between_members_as_percent_of_their_mean_size": 3.7}, "PBEsol against r²SCAN+rVV10": {"on_each_member's_sign": {"agree": 2, "disagree": 0}, "on_each_pair's_order": {"agree": 1, "disagree": 0}, "mean_difference": -0.0675, "mean_absolute_difference_as_percent_of_the_mean_size": 11.8, "mean_absolute_difference_in_changes_between_members_as_percent_of_their_mean_size": 2.5}, "LDA against r²SCAN+rVV10": {"on_each_member's_sign": {"agree": 1, "disagree": 0, "too_close_to_tell": 1}, "on_each_pair's_order": {"agree": 1, "disagree": 0}, "mean_difference": -0.346, "mean_absolute_difference_as_percent_of_the_mean_size": 60.7, "mean_absolute_difference_in_changes_between_members_as_percent_of_their_mean_size": 0.6}, "one-shot HSE06 against r²SCAN+rVV10": {"on_each_member's_sign": {"agree": 2, "disagree": 0}, "on_each_pair's_order": {"agree": 1, "disagree": 0}, "mean_difference": 0.183, "mean_absolute_difference_as_percent_of_the_mean_size": 32.0, "mean_absolute_difference_in_changes_between_members_as_percent_of_their_mean_size": 7.4}}}, {"quantity": "the vacuum's level beside the polarisation's negative face, over that beside its positive one, in eV", "methods_and_checks": ["Single points, in VASP unless another code is named, on r²SCAN+rVV10 structures that the learned potential PET-MAD searched, at 0 K with static nuclei. One-shot HSE06 is HSE06's energy and levels on r²SCAN+rVV10's orbitals, without self-consistency. It hasn't been checked against measurements. A search with twice the effort, from another seed, found a lower form, by over 0.02 J/m², in 3 of 34 films with an ending or moved ions that keep their phase. The largest gain was 0.09 J/m², or 8% of their mean surface energy. The records give the forms so found, but a film with no such start may have missed as much."], "members": [{"member": "n = 1", "note": "It has left its phase, as it was cut. The bare film that its change counts from is only metastable, 0.37 J/m² over one that has left the phase, in r²SCAN+rVV10.", "r²SCAN+rVV10": 0.01, "r²SCAN": 0.01, "PBEsol": 0.01, "LDA": 0.01}, {"member": "n = 3", "note": "Its faces have over 11 μC/cm² of uncancelled charge. The bare film that its change counts from is only metastable, 0.37 J/m² over one that has left the phase, in r²SCAN+rVV10.", "r²SCAN+rVV10": 1.04, "r²SCAN": 1.04, "PBEsol": 0.95, "LDA": 0.96}], "agreement": {"margin": 0.05, "all methods": {"on_each_member's_sign": {"agree": 1, "disagree": 0, "too_close_to_tell": 1}, "on_each_pair's_order": {"agree": 1, "disagree": 0}}, "r²SCAN against r²SCAN+rVV10": {"on_each_member's_sign": {"agree": 1, "disagree": 0, "too_close_to_tell": 1}, "on_each_pair's_order": {"agree": 1, "disagree": 0}, "mean_difference": 0.0, "mean_absolute_difference_as_percent_of_the_mean_size": 0.0, "mean_absolute_difference_in_changes_between_members_as_percent_of_their_mean_size": 0.0}, "PBEsol against r²SCAN+rVV10": {"on_each_member's_sign": {"agree": 1, "disagree": 0, "too_close_to_tell": 1}, "on_each_pair's_order": {"agree": 1, "disagree": 0}, "mean_difference": -0.045, "mean_absolute_difference_as_percent_of_the_mean_size": 8.6, "mean_absolute_difference_in_changes_between_members_as_percent_of_their_mean_size": 8.7}, "LDA against r²SCAN+rVV10": {"on_each_member's_sign": {"agree": 1, "disagree": 0, "too_close_to_tell": 1}, "on_each_pair's_order": {"agree": 1, "disagree": 0}, "mean_difference": -0.04, "mean_absolute_difference_as_percent_of_the_mean_size": 7.6, "mean_absolute_difference_in_changes_between_members_as_percent_of_their_mean_size": 7.8}}}]}